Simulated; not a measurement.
{"formula": "Ca3AsP", "space_group": "P2_1/c", "property": "electric field gradients and quadrupole couplings", "method": {"name": "r²SCAN+rVV10", "program": "dft", "known_error": "In our tests on 74 crystals, 83 quadrupole couplings of various elements lay typically 10% from the measured ones, and within 25% four times in five, though small ones can be far off."}, "notes": ["The gradients are for atoms at rest. Vzz is the tensor's principal value of largest size. A coupling is the size of eQVzz/h, for the isotope's tabulated quadrupole moment Q (Stone, IAEA, INDC(NDS)-0833, 2021). A site's number counts its element's sites in the structure's order.", "The remaining notes are on the crystal's structure and ground state.", "The gap in r²SCAN+rVV10 is typically 20 to 30% too narrow, by our tests."], "values": {"sites": {"Ca1": {"Vzz_1e21_V_per_m2": 3.76, "asymmetry": 0.21, "isotope": "43Ca", "quadrupole_coupling_size_MHz": 3.71, "highest_NQR_line_MHz": 0.791}, "Ca2": {"Vzz_1e21_V_per_m2": 3.68, "asymmetry": 0.59, "isotope": "43Ca", "quadrupole_coupling_size_MHz": 3.63, "highest_NQR_line_MHz": 0.75}, "Ca3": {"Vzz_1e21_V_per_m2": -2.47, "asymmetry": 0.48, "isotope": "43Ca", "quadrupole_coupling_size_MHz": 2.44, "highest_NQR_line_MHz": 0.511}, "As": {"Vzz_1e21_V_per_m2": -2.88, "asymmetry": 0.62, "Vzz_axis": "at 39° to its shortest bond (to Ca)", "isotope": "75As", "quadrupole_coupling_size_MHz": 21.6, "highest_NQR_line_MHz": 11.5}, "P": {"Vzz_1e21_V_per_m2": 2.15, "asymmetry": 0.52}}}, "structure": {"cell": {"a": 8.356, "b": 7.879, "c": 8.093, "beta": 98.26}, "sites": [["Ca", "4e", 0.0609, 0.0098, 0.222], ["Ca", "4e", 0.2769, 0.1103, 0.5876], ["Ca", "4e", 0.3758, 0.6962, 0.4969], ["As", "4e", 0.4169, 0.0746, 0.262], ["P", "4e", 0.056, 0.7187, 0.0111]], "relaxed_in": "r²SCAN+rVV10", "starting_structure": "a calculated one from the Alexandria database"}, "ground_state": {"method": "r²SCAN+rVV10", "program": "dft", "energy_above_hull_meV_per_atom": 36, "magnetic_order": "none"}, "notes_on_the_results": {"notes": ["By Löwdin's projections, As's p orbital along the axis of Vzz holds 1.45 electrons, and the two across it 1.43 each on average. These counts move charge from anions to cations, so they compare only between sites with like neighbours, and to about 0.03 electron. In our tests an imbalance of under 0.2 electron followed the gradient poorly."]}, "run_times": {"this_property": ["r²SCAN+rVV10 single point with electric field gradients (20 atoms, 90 k-points): 16 s on 16 vCPUs (AMD EPYC).", "r²SCAN+rVV10 single point (20 atoms, 90 k-points): 30 s on 16 vCPUs (AMD EPYC).", "Together these used 12 vCPU-minutes."]}}